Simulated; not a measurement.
{"formula": "Mg3PdAg", "space_group": "Cmcm", "property": "relaxed structure and formation energy", "method": {"name": "r²SCAN", "program": "dft", "known_error": "On alloys and other crystals with few anions or none in our tests, it missed measured formation enthalpies by 0.05 eV per atom and volumes by 1.5% on average. Its competing phases and elements may have used any of our builds. Put on one zero, their energies agreed within 0.13 meV per atom in nine of ten, but about one magnetic run in fifty ended in another state."}, "notes": ["A learned potential took the relaxation's first steps, and DFT finished it. No distortion of lower symmetry was looked for, except any that an order of spins or orbitals brings, so the crystal may be unstable against one.", "The hull is built from a list of measured and predicted phases of these elements, in the same method. Most of those were relaxed by a learned potential and then loosely by DFT, which in a few left the potential's cell as it was.", "In our tests the cohesive energies of 22 transition metals missed by 0.4 eV per atom on average, and a compound carries its elements' errors in proportion.", "The states at the Fermi level are averaged over about 0.1 eV.", "A label such as Mg1 counts that element's sites, in the structure's order.", "The formation energy is relative to hcp Mg, fcc Pd (ferromagnetic in r²SCAN, unlike the real metal; the moments lower that metal by about 10 meV per Pd atom) and fcc Ag.", "Our list of phases has no other structure of this formula, so none was compared."], "values": {"formation_energy_eV_per_atom": -0.382, "energy_above_hull_meV_per_atom": 19, "cohesive_energy_eV_per_atom": 2.8, "band_gap_eV": 0.0, "states_at_fermi_level_per_eV_per_atom": 0.31, "unenhanced_sommerfeld_coefficient_mJ_per_K2_per_mol_of_atoms": 0.74, "density_g_per_cm3": 5.34, "volume_Å3_per_atom": 17.85, "magnetic_order": "none", "dimensions_of_bonding": 3, "is_polar": false, "nearest_neighbours_Å": {"Mg–Pd": 2.74, "Mg–Ag": 2.77}, "neighbours": {"Mg1": "2 Pd at 2.76 Å, 2 Ag at 2.79 Å and 9 Mg at 3.10 to 3.27 Å", "Mg2": "4 Ag (2 at 2.79 and 2 at 2.80 Å), 4 Pd (2 at 2.83 and 2 at 2.84 Å) and 6 Mg (1 at 3.11, 1 at 3.13 and 4 at 3.27 Å)", "Mg3": "2 Pd at 2.74 Å, 2 Ag at 2.77 Å and 9 Mg at 3.11 to 3.27 Å", "Pd": "8 Mg at 2.74 to 2.84 Å and 5 Ag (1 at 3.21 and 4 at 3.27 Å)", "Ag": "8 Mg (2 at 2.77, 4 at 2.79 and 2 at 2.80 Å) and 5 Pd (1 at 3.21 and 4 at 3.27 Å)"}, "lowest_mixture_of_other_formulas": [{"formula": "Mg2Pd", "space_group": "Fd-3m", "share_of_atoms": 0.6, "formation_energy_eV_per_atom": -0.528, "structure_is_from": "the Materials Project"}, {"formula": "MgAg", "space_group": "Pm-3m", "share_of_atoms": 0.4, "formation_energy_eV_per_atom": -0.211, "structure_is_from": "the Materials Project"}], "energy_above_that_mixture_meV_per_atom": 19}, "structure": {"cell": {"a": 4.624, "b": 16.687, "c": 4.626}, "sites": [["Mg", "4c", 0, 0.0619, 0.25], ["Mg", "4c", 0, 0.2495, 0.25], ["Mg", "4c", 0, 0.4359, 0.25], ["Pd", "4c", 0, 0.8479, 0.25], ["Ag", "4c", 0, 0.6557, 0.25]], "relaxed_in": "r²SCAN", "before_relaxation": {"source": "a calculated one from the Alexandria database", "space_group": "Cmcm", "cell": {"a": 4.616, "b": 17.139, "c": 4.624}, "sites": [["Mg", "4c", 0, 0.0622, 0.25], ["Mg", "4c", 0, 0.2496, 0.25], ["Mg", "4c", 0, 0.4358, 0.25], ["Pd", "4c", 0, 0.8477, 0.25], ["Ag", "4c", 0, 0.6557, 0.25]]}}, "notes_on_the_results": {"notes": ["The relaxed crystal is itself among the listed phases, one from Alexandria.", "No lower state came from starting with parallel or opposed spins."]}, "run_times": {"relaxation_and_ground_state": ["The learned potential PET-MAD, first guess at the structure, which DFT may not use (10 atoms): 11 s on 4 vCPUs (Intel Xeon).", "r²SCAN single point, 9 runs (10 atoms): from 11 s (224 k-points, light settings) to 34 s (224 k-points, spin-polarised, light settings) on 4 vCPUs (AMD EPYC), summing to 2.9 min.", "r²SCAN single point, 4 runs (20 atoms, spin-polarised, light settings): from 13 s (112 k-points) to 29 s (144 k-points) on 16 vCPUs (AMD EPYC), summing to 79 s.", "r²SCAN relaxation, 2 runs (10 atoms): 14 s (224 k-points, 6 steps) and 18 s (512 k-points, 5 steps) on 16 vCPUs (AMD EPYC).", "r²SCAN single point with band energies (10 atoms, 280 k-points, bands at 220 k-points): 9 s on 16 vCPUs (AMD EPYC).", "Together these used 44 vCPU-minutes."]}}